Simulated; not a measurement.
{"formula": "Ca3PuHf2N6", "space_group": "C2/m", "property": "band gap", "method": {"name": "HSE06, without phonons or spin–orbit coupling", "program": "dft", "known_error": "We have no test on such magnets, and in our tests on four magnetic dioxides of actinides HSE06 missed the measured gap by 0.3 eV on average."}, "notes": ["The least direct gap is taken within one spin.", "Spin–orbit coupling, which is left out, splits the 5f bands of plutonium, and may change this gap markedly.", "HSE06 with spin–orbit coupling isn't set up here for magnets.", "Coordinates of k are in the reciprocal axes of the conventional cell.", "The remaining notes are on the crystal's structure and ground state.", "A partly filled 5f shell has several states in r²SCAN, and a calculation can end in one that is up to 0.1 eV per atom above the lowest, with another gap and another ranking of the magnetic orders.", "r²SCAN puts the filled 5f levels of plutonium too high and the empty ones too low, so the real gap may be much wider than r²SCAN's.", "The ground state's two gaps alone don't show whether spin–orbit coupling has inverted the bands.", "r²SCAN can choose the wrong magnetic order, or give one to a crystal that really has none."], "caution": "The crystal's structure or ground state is in some doubt; see the notes after the results.", "structure": {"cell": {"a": 14.832, "b": 3.345, "c": 6.832, "beta": 104.49}, "sites": [["Ca", "2a", 0, 0, 0], ["Ca", "4i", 0.3304, 0, 0.6684], ["Pu", "2c", 0, 0, 0.5], ["Hf", "4i", 0.3306, 0, 0.1613], ["N", "4i", 0.1636, 0, 0.614], ["N", "4i", 0.176, 0, 0.066], ["N", "4i", 0.4872, 0, 0.2581]], "relaxed_in": "r²SCAN", "starting_structure": "a calculated one from the Alexandria database"}, "values": {"band_gap_eV": 1.4, "gap_type": "indirect", "valence_top_at": "zone-boundary point k = (0.5, 0.5, 0)", "conduction_bottom_at": "zone-boundary point k = (1, 0, 0)", "least_direct_gap_eV": 1.44, "least_direct_gap_at": "zone-boundary point k = (0.5, 0.5, 0)", "band_gap_with_spin_orbit_eV": null}, "ground_state": {"method": "r²SCAN", "program": "dft", "energy_above_hull_meV_per_atom": 13, "band_gap_eV": 0.33, "band_gap_with_spin_orbit_eV": 0.22, "magnetic_order": "ferromagnetic", "kind_of_order_is_decided_in_this_method": false}, "notes_on_the_results": {"notes": ["Both edges belong to the majority spin.", "The remaining notes are on the crystal's structure and ground state.", "The ground state's moments on plutonium are the spins alone, without the orbital moments that spin–orbit coupling brings. The real moments on plutonium, and their order, may be quite different, or they may vanish.", "The magnetic order is undecided, since the lowest states are too close to rank with confidence.", "The gap depends on the order: in r²SCAN and on the same k-points, another state, with opposed spins and no net moment, has a gap that is 0.16 eV wider."]}, "run_times": {"this_property": ["HSE06 single point with band energies, 2 runs (12 atoms, 36 k-points, bands at 5 k-points, spin-polarised): 1.7 to 4.4 min each on 16 vCPUs.", "PBEsol+U single point, 2 runs (12 atoms, 15 k-points, spin-polarised): 9 to 10 s each on 4 vCPUs (Intel Xeon).", "PBEsol+U search for the lowest filling of the orbitals (12 atoms, 15 k-points, spin-polarised, light settings): 39 s on 4 vCPUs (Intel Xeon).", "Together these used 1.7 vCPU-hours."]}}